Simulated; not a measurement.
{"formula": "C8H6N4OS", "space_group": "P-1", "property": "spin–orbit splittings at the band edges", "method": {"name": "r²SCAN with spin–orbit coupling", "program": "dft", "known_error": "In our tests on 11 semiconductors with no atom heavier than tellurium, r²SCAN's split-off energies were typically 5% under the measured ones (in Carrier and Wei, arXiv:cond-mat/0403409), while its gaps are usually too narrow, and its spin splittings have had only one test against measurement (Sakano et al., arXiv:1205.3005)."}, "notes": ["The bands, and so the gap, were made self-consistent with spin–orbit coupling, with no atom moved.", "The crystal has an inversion, which with time reversal keeps every level twofold, so no band's spins are split.", "Coordinates of k are in the reciprocal axes of the conventional cell.", "The remaining notes are on the crystal's structure and ground state.", "In a crystal of molecules, the gap in r²SCAN+rVV10 was typically 35 to 45% narrower than by G₀W₀ in our tests."], "structure": {"cell": {"a": 5.837, "b": 7.216, "c": 10.643, "alpha": 79.56, "beta": 87.18, "gamma": 73.17}, "sites": [["C", "2i", 0.0556, 0.0412, 0.3377], ["C", "2i", 0.1003, 0.0749, 0.65], ["C", "2i", 0.1612, 0.266, 0.9946], ["C", "2i", 0.258, 0.6932, 0.6526], ["C", "2i", 0.3639, 0.3529, 0.8189], ["C", "2i", 0.3685, 0.2222, 0.0667], ["C", "2i", 0.4263, 0.6924, 0.1107], ["C", "2i", 0.4164, 0.807, 0.6362], ["H", "2i", -0.0048, 0.2469, 0.0381], ["H", "2i", 0.0312, 0.2315, 0.649], ["H", "2i", 0.2475, 0.9753, 0.3325], ["H", "2i", 0.2611, 0.6746, 0.1558], ["H", "2i", 0.3677, 0.1694, 0.1685], ["H", "2i", 0.3933, 0.2579, 0.3769], ["O", "2i", 0.3687, 0.6036, 0.3829], ["N", "2i", 0.0241, 0.7651, 0.6653], ["N", "2i", 0.1586, 0.3325, 0.869], ["N", "2i", 0.3358, 0.9996, 0.6377], ["N", "2i", 0.4253, 0.7573, 0.9849], ["S", "2i", 0.3713, 0.4329, 0.647]], "relaxed_in": "r²SCAN+rVV10", "starting_structure": "a measured one from the Crystallography Open Database"}, "values": {"r²SCAN_gap_without_the_coupling_eV": 2.59, "r²SCAN_gap_with_the_coupling_eV": 2.59, "valence_top_at": "near k = (0, 0.42, 0.25)", "conduction_bottom_at": "zone-boundary point k = (0.5, 0, −0.5)", "valence_spin_splitting_meV": 0, "valence_spin_splitting_coefficient_α_eV_Å": 0, "conduction_spin_splitting_meV": 0, "conduction_spin_splitting_coefficient_α_eV_Å": 0}, "ground_state": {"method": "r²SCAN+rVV10", "program": "dft", "energy_above_hull_meV_per_atom": 350, "magnetic_order": "none"}, "notes_on_the_results": {"notes": ["Without the coupling, neither edge is a threefold level that lies clear of the other bands, so no split-off energy is given.", "The remaining notes are on the crystal's structure and ground state.", "Its volume ends 6% smaller than in the measured structure from which it began. The calculation leaves out thermal and zero-point expansion."]}, "run_times": {"this_property": ["r²SCAN single point, 2 runs (40 atoms): 5 s (24 k-points) and 14 s (105 k-points) on 16 vCPUs (AMD EPYC).", "r²SCAN single point with band energies, 3 runs (40 atoms, 24 k-points): from 10 s (bands at 38 k-points) to 14 s (bands at 115 k-points) on 16 vCPUs (AMD EPYC), summing to 34 s.", "r²SCAN+SOC single point with band energies (40 atoms, 24 k-points, with a search for the band edges over many further k-points): 15 s on 16 vCPUs (AMD EPYC).", "Together these used 18 vCPU-minutes."]}}